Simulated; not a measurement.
{"formula": "La5Pd2Pt5", "space_group": "C2/m", "property": "relaxed structure and formation energy", "method": {"name": "r²SCAN", "program": "our DFT code", "known_error": "On alloys and other crystals with few anions or none in our tests, it missed measured formation enthalpies by 0.05 eV per atom and volumes by 1.5% on average. Its competing phases and elements may have used any of our builds. Put on one zero, their energies agreed within 0.13 meV per atom in nine of ten, but about one magnetic run in fifty ended in another state."}, "notes": ["A learned potential took the relaxation's first steps, and DFT finished it. No distortion of lower symmetry was looked for, except any that an order of spins or orbitals brings, so the crystal may be unstable against one.", "The values with spin–orbit coupling rest on a further run, with no atom moved. All the others leave it out. In our tests on six compounds, our DFT code and VASP differed by 0.01 eV per atom on average in the coupling's effect on the formation energy.", "The hull is built from a list of measured and predicted phases of these elements, in the same method. Most of those were relaxed by a learned potential and then loosely by DFT, which in a few left the potential's cell as it was.", "In our tests the cohesive energies of 22 transition metals missed by 0.4 eV per atom on average, and a compound carries its elements' errors in proportion.", "The states at the Fermi level are averaged over about 0.1 eV.", "A label such as La1 counts that element's sites, in the structure's order.", "The formation energy is relative to double hcp La, fcc Pd (ferromagnetic in r²SCAN, unlike the real metal; the moments lower that metal by about 10 meV per Pd atom) and fcc Pt.", "Our list of phases has no other structure of this formula, so none was compared."], "values": {"formation_energy_eV_per_atom": -1.111, "energy_above_hull_meV_per_atom": 45, "cohesive_energy_eV_per_atom": 5.8, "band_gap_eV": 0.0, "states_at_fermi_level_per_eV_per_atom": 0.57, "unenhanced_sommerfeld_coefficient_mJ_per_K2_per_mol_of_atoms": 1.35, "density_g_per_cm3": 10.9, "volume_Å3_per_atom": 23.9, "magnetic_order": "none", "formation_energy_with_spin_orbit_eV_per_atom": -1.075, "band_gap_with_spin_orbit_eV": 0.0, "states_at_fermi_level_with_spin_orbit_per_eV_per_atom": 0.58, "dimensions_of_bonding": 3, "is_polar": false, "nearest_neighbours_Å": {"Pd–Pt": 2.7, "Pt–Pt": 2.74, "La–Pt": 2.98, "La–Pd": 3.06}, "neighbours": {"La1": "4 Pd at 3.07 Å, 6 Pt (4 at 3.17 and 2 at 3.62 Å) and 4 La (2 at 4.00 and 2 at 4.10 Å)", "La2": "7 Pt at 2.99 to 3.43 Å, 3 Pd (2 at 3.06 and 1 at 3.45 Å) and 5 La at 3.64 to 4.10 Å", "La3": "7 Pt (5 at 2.98 to 3.03 and 2 at 3.64 Å), 1 Pd at 3.20 Å and 4 La (1 at 3.64, 2 at 3.88 and 1 at 3.91 Å)", "Pd": "3 Pt (2 at 2.70 and 1 at 2.74 Å) and 6 La at 3.06 to 3.45 Å", "Pt1": "2 Pt at 2.74 Å (180° apart) and 8 La (4 at 3.07 and 4 at 3.64 Å)", "Pt2": "2 Pd at 2.70 Å, 1 Pt at 2.74 Å and 6 La at 2.98 to 3.62 Å", "Pt3": "1 Pd at 2.74 Å and 7 La at 3.01 to 3.43 Å"}, "lowest_mixture_of_other_formulas": [{"formula": "LaPt", "space_group": "Cmcm", "share_of_atoms": 0.389, "formation_energy_eV_per_atom": -1.273, "structure_is_from": "the Materials Project"}, {"formula": "La3Pt4", "space_group": "R-3", "share_of_atoms": 0.389, "formation_energy_eV_per_atom": -1.23, "structure_is_from": "the Materials Project"}, {"formula": "LaPd3", "space_group": "Pm-3m", "share_of_atoms": 0.222, "formation_energy_eV_per_atom": -0.82, "structure_is_from": "the Materials Project"}], "energy_above_that_mixture_meV_per_atom": 45}, "structure": {"cell": {"a": 15.533, "b": 4.097, "c": 11.442, "beta": 128.02}, "sites": [["La", "2a", 0, 0, 0], ["La", "4i", 0.1019, 0, 0.4176], ["La", "4i", 0.1957, 0, 0.8228], ["Pd", "4i", 0.3635, 0, 0.7486], ["Pt", "2d", 0, 0.5, 0.5], ["Pt", "4i", 0.2774, 0, 0.3417], ["Pt", "4i", 0.4188, 0, 0.1244]], "relaxed_in": "r²SCAN", "before_relaxation": {"source": "a calculated one from the Alexandria database", "space_group": "C2/m", "cell": {"a": 15.66, "b": 4.098, "c": 11.454, "beta": 128.03}, "sites": [["La", "2a", 0, 0, 0], ["La", "4i", 0.1012, 0, 0.4159], ["La", "4i", 0.1957, 0, 0.8221], ["Pd", "4i", 0.3644, 0, 0.7504], ["Pt", "2d", 0, 0.5, 0.5], ["Pt", "4i", 0.2782, 0, 0.3432], ["Pt", "4i", 0.418, 0, 0.1242]]}}, "notes_on_the_results": {"notes": ["No lower state came from starting with parallel or opposed spins."]}, "run_times": {"relaxation_and_ground_state": ["The learned potential PET-MAD, first guess at the structure, which DFT may not use (12 atoms): 13 s on 4 vCPUs (AMD EPYC).", "Our DFT code, r²SCAN single point, 3 runs (12 atoms): from 27 s (144 k-points, light settings) to 47 s (40 k-points, spin-polarised) on 4 vCPUs (Intel Xeon), summing to 1.8 min.", "Our DFT code, r²SCAN single point, 9 runs: from 6 s (12 atoms, 120 k-points, spin-polarised, light settings) to 25 s (24 atoms, 72 k-points, spin-polarised, light settings) on 16 vCPUs, summing to 2.0 min.", "Our DFT code, r²SCAN relaxation (12 atoms, 135 k-points, 7 steps): 32 s on 16 vCPUs (Intel Xeon).", "Our DFT code, r²SCAN single point with band energies (12 atoms, 180 k-points, bands at 225 k-points): 44 s on 16 vCPUs (Intel Xeon).", "Our DFT code, r²SCAN single point with density of states (12 atoms, 81 k-points, 648-point k-mesh for the density of states): 32 s on 16 vCPUs (Intel Xeon).", "Our DFT code, r²SCAN+SOC single point with density of states (12 atoms, 81 k-points, 648-point k-mesh for the density of states): 42 s on 16 vCPUs (AMD EPYC).", "Together these used 81 vCPU-minutes."]}}